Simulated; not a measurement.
{"property": "capture of carriers at a defect's level", "host": "α-quartz SiO₂", "formula": "SiO2", "space_group": "P3_221", "defect": "C on a site of O next to Hf on a site of Si", "symbol": "C_O–Hf_Si", "level": "(+1/0)", "method": "Every value is calculated by DFT, and not measured, in our plane-wave PAW DFT code. Each is under its method's name: the screened hybrid HSE06; DD-r²SCAN, which is r²SCAN with a share of 1/ε∞ = 0.417 of unscreened exact exchange; the middle-range hybrid HISS; or plain r²SCAN, whose gap is too narrow. The cell has 144 sites, on r²SCAN's lattice, with one mean-value k-point and smooth cutoffs centred on 510 eV (HSE06 and HISS) and 540 eV (DD-r²SCAN and r²SCAN). Each charge's start came from a search of many sites, shapes and spins in r²SCAN and HSE06, on an earlier build. HSE06 relaxed those starts. To find two states that a downhill path joins, one charge's structure is then given the other charge and relaxed. Each method relaxed both states at those spins, and followed each along the line through the minima, with closed shells kept unpolarised. Lower electronic states were searched for at both minima's structures, and not at the other points. The points take a looser SCF tolerance than the default, which moved a test's energy by under 0.2 meV. Where the carrier leaves its orbital on the defect, the difference of the two curves is extended as a straight line. Levels have Kumagai and Oba's correction (Phys. Rev. B 89, 195205), and count from that method's own band edges. The ions beyond the cell are added, as a second vibration that a point charge displaces, to the relaxation energies, Huang–Rhys factors, light, barriers and cross-sections. Cross-sections follow Alkauskas, Yan and Van de Walle (Phys. Rev. B 90, 075202), on each method's anharmonic curves. All take HSE06's electron–phonon coupling with the bands within 26 meV of the edge, uncorrected for the cell's charge, and a point charge's Sommerfeld factor at HSE06's harmonic mean mass. That analysis is by our own code. There is no spin–orbit coupling, dispersion term, vibrational entropy or narrowing of the gap by vibrations.", "lab_check": {"result": "This kind missed most of the marks that were set before it was compared with measurements. Only its levels passed. The figures are HSE06's, mostly for Si, Ge and GaN, and no gate oxide or silicon nitride was checked.", "levels": "Passed in HSE06 and DD-r²SCAN, and missed in the other two. 55 of 57 were found, and missed by 0.13 eV on average (10% of the gap), and by up to 0.67. DD-r²SCAN's missed by 0.13, HISS's by 0.18 and r²SCAN's by 0.28. Differences within a host missed by 0.14 eV, which is 90% of their mean size, though those over 0.2 eV had the right sign in 93% of pairs. The only three in oxides (Ga₂O₃ and ZnO) were all about 0.4 eV too shallow (34 to 71% of their depth). HSE06's gaps of GaN and AlN are 8% too narrow, and the other hybrids' 5 to 16% too wide. Oxides' gaps may be further off.", "relaxation_energies": "Missed. 20 were too large by 0.17 eV on average (53% of the measured mean), as an offset and not a factor, and the other hybrids' were larger still. In GaN about 0.07 eV of that comes from how the measured ones are defined. Changes within a host were good to 28%, and those over 0.1 eV had the right sign in 96% of pairs. Ten phonon energies were 37% too low, largely as they leave out the ions beyond the cell.", "light": "Missed. All 16 energies were too low, by 0.45 eV on average (17%; DD-r²SCAN's missed by 12% and HISS's by 11%) and by up to 1.3 in ZnO, though changes over 0.2 eV within a host all had the right sign. Ten widths in GaN were within 11% on average, but their order was unreliable.", "cross_sections": "Missed badly. 30 of 44 got a value. The 16 that release under three times their relaxation energy were off by a median factor of 10, and by up to 10⁵. The other 14 were off by a median factor of about 6,000, and by up to 10¹⁰ or more, nearly all too low, as were all 7 at attractive centres.", "barriers": "Missed. The cross-sections' own had a value for only 11, which missed by 0.02 eV on average, or as much as their size. Of the 16 classical barriers on the curves, 8 were under 0.1 eV, and the rest were 0.12 to 2.3 eV. So a high barrier or a small cross-section here doesn't show that the real capture is slow."}, "known_error": "A random sample, of 69 levels of 25 defects, was repeated in HSE06 in a cell about twice as large, at one k-point. In gaps over 2 eV the levels moved by 0.3% of the gap on average, the relaxation energies by 1.5% of their mean and the barriers by 5% of theirs. In narrower gaps those were 1.3%, 7% and 27%, the last mostly in a few cases. Cross-sections typically moved under twofold, but at worst by over 10⁵ (in Ge). By the later, fuller set of those repeats, about one in nine distances between the minima, and one in seven Huang–Rhys factors, moved by 10% or more. Searching 26 crossings in all coordinates changed their barriers by about 20% of their mean, and lowered 5 by over 0.1 eV. In a small cell, VASP's HSE06 repeated 172 sums of the two relaxation energies to 0.3% of their mean in the wider gaps, and to 0.5% in the narrower. In one more it ended in another electronic state, and was 55% higher. A barrier that rests on an extended curve is rough. Searching 61 defects again, with three times the random moves, found a lower state at 7 of their 183 stable charges (4%).", "definitions": "Q is the mass-weighted distance along the straight line from the higher charge's minimum (x = 0) to the lower's (x = 1). A charge's relaxation energy is its energy at the other's structure above its own minimum. Its phonon energy is from the cell's curvature along Q about that minimum, and its Huang–Rhys factor counts the phonons in its relaxation. A barrier on the curves is the least classical energy at which the two states meet, with the carrier at its band's edge. Tunnelling or a crossing off the line can make a real activation energy far lower, and a repulsive centre's field adds to it. Marcus's is (released − λ)²/4λ, for the mean relaxation energy λ, where the two are within twofold. A capture is inverted if it releases more than the final charge's relaxation energy. Light's energies are vertical ones, between the level and that band's edge. They're given where they lie in the gap and both charges keep the carrier on the defect, and don't show that it glows. A width is at half height, for a Gaussian. It takes one vibration along the line for all those in the cell, and so is narrower than they would give wherever soft and stiff ones both take part. A cross-section is for direct capture by many phonons alone, into one final structure, and is the coefficient over √(3kT/m), with the density-of-states mass. It leaves out capture through excited or hydrogen-like states, other vibrations, Auger capture and light, so a real one can be far larger. The carrier is taken to be in its band, though many oxides trap holes by themselves. A host's atom between the sites, with an empty site beside it, has sometimes just swung aside by about 1 Å, with its bonds whole. A small v is a vacancy.", "notes_with_values_in_HSE06_unless_they_name_another_method": ["Some of these results are doubtful; see the notes after them."], "band_gap_eV": {"HSE06": 7.82, "DD-r²SCAN": 10.58, "HISS": 8.97, "r²SCAN": 6.61}, "level_above_valence_band_eV": {"HSE06": 2.05, "DD-r²SCAN": 3.61, "HISS": 2.71, "r²SCAN": 1.18}, "distance_between_the_minima_u½Å": {"HSE06": 8.3, "DD-r²SCAN": 9.28, "HISS": 8.99, "r²SCAN": 7.95}, "longest_move_of_an_atom_Å": {"HSE06": 0.53, "DD-r²SCAN": 0.6, "HISS": 0.58, "r²SCAN": 0.51}, "part_of_each_relaxation_energy_from_ions_beyond_the_cell_eV": 0.33, "states": [{"charge": 1, "net_spin_μB": 1, "structure_in_HSE06": "One C lies 0.34 Å from a 2-fold site of O, with 1 Si at 1.90 Å and 1 Hf at 2.33 Å. One Hf lies between the sites, with 5 O at 1.90 to 2.85 Å and 1 C at 2.33 Å. A 4-fold site of Si is empty, 1.29 Å from the C and 1.07 Å from the Hf. Those two atoms are 2.33 Å apart.", "relaxation_energy_eV": {"HSE06": 1.37, "DD-r²SCAN": 1.55, "HISS": 1.53, "r²SCAN": 1.18}, "phonon_energy_meV": {"HSE06": 15, "DD-r²SCAN": 15, "HISS": 16, "r²SCAN": 15}, "Huang_Rhys_factor": {"HSE06": 70.0, "DD-r²SCAN": 81.0, "HISS": 80.0, "r²SCAN": 61.0}}, {"charge": 0, "net_spin_μB": 2, "structure_in_HSE06": "One C lies on a 2-fold site of O, with 1 Si at 1.80 Å and 1 Hf at 2.11 Å. One Hf lies 0.51 Å from a 4-fold site of Si, with 3 O at 1.91 to 1.92 Å and 1 C at 2.11 Å. Those two atoms are 2.11 Å apart.", "relaxation_energy_eV": {"HSE06": 1.62, "DD-r²SCAN": 1.78, "HISS": 1.73, "r²SCAN": 1.51}, "phonon_energy_meV": {"HSE06": 15, "DD-r²SCAN": 15, "HISS": 15, "r²SCAN": 15}, "Huang_Rhys_factor": {"HSE06": 86.0, "DD-r²SCAN": 97.0, "HISS": 94.0, "r²SCAN": 82.0}}], "electron_capture": {"reaction": "C_O–Hf_Si(+1) + e⁻ → C_O–Hf_Si(0)", "centre": "attractive", "energy_released_eV": {"HSE06": 5.77, "DD-r²SCAN": 6.97, "HISS": 6.27, "r²SCAN": 5.42}, "barrier_on_the_curves_eV": {"HSE06": "over 2.5", "DD-r²SCAN": "over 2.5", "HISS": "over 2.5", "r²SCAN": "over 2.5"}, "Marcus's_barrier_eV": {"HSE06": "over 2.5", "DD-r²SCAN": "over 2.5", "HISS": "over 2.5", "r²SCAN": "over 2.5"}, "emitted_light_eV": {"HSE06": 4.15, "DD-r²SCAN": 5.19, "HISS": 4.53, "r²SCAN": 3.92}, "its_width_at_0_K_eV": {"HSE06": 0.55, "DD-r²SCAN": 0.55, "HISS": 0.55, "r²SCAN": 0.55}, "absorbed_light_that_frees_the_carrier_eV": {"HSE06": 7.14, "DD-r²SCAN": 8.52, "HISS": 7.8, "r²SCAN": 6.6}, "doubts_on_the_cross_section": "In HSE06 the capture releases over three times its relaxation energy, where one vibration gives far too little, and other routes usually take over. An attractive centre often captures much faster through its hydrogen-like states.", "direct_multiphonon_cross_section_at_300_K_cm²": {"HSE06": "under 1e-24", "DD-r²SCAN": "under 1e-24", "HISS": "under 1e-24", "r²SCAN": "under 1e-24"}, "in_HSE06": {"coupling_eV_per_u½Å": 0.0043, "coupling_taken_at": "C_O–Hf_Si(0)", "Sommerfeld_factor_at_300_K": 25.0}}, "hole_capture": {"reaction": "C_O–Hf_Si(0) + h⁺ → C_O–Hf_Si(+1)", "centre": "neutral", "energy_released_eV": {"HSE06": 2.05, "DD-r²SCAN": 3.61, "HISS": 2.71, "r²SCAN": 1.18}, "barrier_on_the_curves_eV": {"r²SCAN": 0.0}, "Marcus's_barrier_eV": {"HSE06": 0.05, "DD-r²SCAN": 0.57, "HISS": 0.18, "r²SCAN": 0.0}, "emitted_light_eV": {"HSE06": 0.69, "DD-r²SCAN": 2.06, "HISS": 1.18}, "its_width_at_0_K_eV": {"HSE06": 0.52, "DD-r²SCAN": 0.53, "HISS": 0.53}, "absorbed_light_that_frees_the_carrier_eV": {"HSE06": 3.67, "DD-r²SCAN": 5.4, "HISS": 4.44, "r²SCAN": 2.69}, "doubts_on_the_cross_section": "With the coupling at C_O–Hf_Si(0) instead, HSE06 gives 1.1e-18 cm².", "direct_multiphonon_cross_section_at_300_K_cm²": {"HSE06": 3.5e-16, "DD-r²SCAN": 7.3e-23, "HISS": 5.4e-18, "r²SCAN": 6.9e-15}, "its_range_among_the_hybrids_in_decades": 6.7, "in_HSE06": {"coupling_eV_per_u½Å": 0.0047, "coupling_taken_at": "C_O–Hf_Si(+1)", "Sommerfeld_factor_at_300_K": 1.0, "coefficient_at_300_K_cm³_per_s": 2e-09, "cross_section_cm²": {"150 K": 3.4e-16, "450 K": 4.1e-16}, "its_activation_energy_near_300_K_eV": 0.01}}, "agreement_between_methods": {"the_level_lies": {"in the gap's lower half": "HSE06, DD-r²SCAN, HISS and r²SCAN"}, "the_lower_barrier_on_the_curves_is": {"the hole's": "HSE06, DD-r²SCAN, HISS and r²SCAN"}, "the_electron's_capture_is": {"inverted": "HSE06, DD-r²SCAN, HISS and r²SCAN"}, "the_hole's_capture_is": {"inverted": "HSE06, DD-r²SCAN, HISS and r²SCAN"}, "range_of_λ_among_the_hybrids_as_percent_of_its_mean": 11}, "atoms_in_HSE06": {"orbital_that_takes_the_carrier": "By Löwdin's projections at x = 0.4 and one k-point, which can make like atoms differ, it has 80% on C1 (mostly p), and 0% on the half of the atoms that is furthest from the defect.", "bonds_and_near_distances_that_change_most_Å_from_+1_to_0": ["O6–Hf1 2.850 → 3.563", "O4–Hf1 2.404 → 3.022", "C1–Hf1 2.326 → 2.112", "Si1–C1 1.900 → 1.795", "Si3–O4 1.693 → 1.638", "Si2–O4 1.681 → 1.636"], "columns": "atom | place at x = 0, in Å from the defect's middle | move to x = 1, in Å | moments at x = 0 and 1, in μB | Bader charges likewise", "nearest_atoms": ["C1 | 0.75 -0.48 0.80 | 0.17 -0.01 0.30 | 0.79 1.40 | -0.71 -1.29", "Hf1 | -0.79 0.42 -0.69 | 0.40 -0.17 0.31 | 0.03 0.20 | 2.69 2.61", "O1 | 0.91 0.75 -1.55 | 0.02 0.02 -0.13 | 0.00 0.03 | -1.46 -1.50", "O2 | -1.37 1.45 0.80 | 0.02 0.13 -0.20 | 0.01 0.02 | -1.48 -1.51", "Si1 | 1.55 -1.99 1.64 | -0.01 -0.06 0.12 | 0.07 0.17 | 3.26 3.26", "O3 | -1.40 -1.37 -0.91 | 0.02 0.06 0.00 | 0.03 0.02 | -1.48 -1.50", "O4 | -1.75 1.88 -2.34 | -0.11 0.01 -0.11 | 0.00 0.00 | -1.66 -1.68", "O5 | 0.47 -2.32 2.77 | 0.07 -0.24 0.16 | 0.00 0.03 | -1.65 -1.67", "O6 | -3.59 0.69 -1.12 | -0.22 0.01 -0.12 | 0.00 0.00 | -1.67 -1.68", "Si2 | -3.33 2.13 -1.82 | -0.04 -0.01 -0.05 | 0.00 0.00 | 3.33 3.34", "Si3 | -0.89 2.38 -3.71 | -0.07 0.00 -0.01 | 0.00 0.00 | 3.34 3.34"]}, "curves_in_HSE06": {"columns": "x | Q in u½Å | the cell's energy in eV above its own minimum, of C_O–Hf_Si(+1) | of C_O–Hf_Si(0). Brackets mark a point that the curve leaves out, as one charge's electrons are changing their state there or before it, and a dash one that wasn't obtained.", "points": ["-0.86 | -7.11 | 2.647 | 6.192", "-0.67 | -5.59 | 1.441 | 4.505", "-0.48 | -3.99 | 0.638 | 3.191", "-0.31 | -2.58 | 0.234 | 2.335", "0.00 | 0.00 | 0.000 | 1.287", "0.20 | 1.66 | 0.064 | 0.843", "0.40 | 3.32 | 0.218 | 0.507", "0.60 | 4.98 | 0.426 | 0.249", "0.80 | 6.64 | 0.689 | 0.070", "1.00 | 8.30 | 1.033 | 0.000", "1.29 | 10.74 | 1.779 | 0.193", "1.51 | 12.50 | 2.550 | 0.627", "1.73 | 14.38 | (3.563) | 1.414", "1.97 | 16.34 | – | 2.602"]}, "host_crystal": {"primitive_cell_Å": ["4.9192 0.0000 0.0000", "-2.4596 4.2602 0.0000", "0.0000 0.0000 5.4160"], "supercell_matrix": [[-2, 1, 0], [-2, -3, 0], [2, 1, 2]], "nearest_image_Å": 13, "means_over_directions_in_r²SCAN": {"optical_permittivity": 2.4, "static_permittivity": 4.5, "mean_longitudinal_optical_phonon_meV": 124}, "masses_of_one_band_and_valley_in_HSE06": {"electron": {"density_of_states": 0.49, "harmonic_mean": 0.49}, "hole": {"density_of_states": 4.2, "harmonic_mean": 3.0}}}, "notes_on_the_results": {"notes_with_values_in_HSE06_unless_they_name_another_method": ["This C_O–Hf_Si(+1) lies 1.06 eV above the lowest that was found at that charge, and so is metastable. The level between the two charges' lowest states is at 3.11 eV from the valence band's edge.", "In C_O–Hf_Si(+1), Hf has left its site.", "In the search for starts this pair at 0 lay above its separated parts at every Fermi level, so there it isn't bound, and would last only while they can't move.", "In DD-r²SCAN an atom moves by over 0.6 Å, so one straight vibration describes the change only roughly.", "A level that involves a strongly relaxed state can depend on the cell. "]}, "run_times": ["HSE06 relaxation and search for lower electronic states in our DFT code, 4 runs (144 atoms): 22 to 55 s each on one H100.", "HSE06 in our DFT code: both charges' relaxations, the points of both curves, and the searches for lower electronic states (144 atoms): 191 s on one H100.", "HSE06 relaxation of the perfect supercell, and band edges in the primitive cell, in our DFT code (144 atoms): 15 s on one H200.", "HSE06 electron–phonon couplings with the band edges in our DFT code (144 atoms): 139 s on one H100.", "DD-r²SCAN in our DFT code: both charges' relaxations, the points of both curves, and the searches for lower electronic states (144 atoms): 428 s on one H100.", "DD-r²SCAN relaxation of the perfect supercell, and band edges in the primitive cell, in our DFT code (144 atoms): 14 s on one H200.", "HISS in our DFT code: both charges' relaxations, the points of both curves, and the searches for lower electronic states (144 atoms): 280 s on one H100.", "HISS relaxation of the perfect supercell, and band edges in the primitive cell, in our DFT code (144 atoms): 24 s on one H200.", "r²SCAN in our DFT code: both charges' relaxations, the points of both curves, and the searches for lower electronic states (144 atoms): 946 s on 32 vCPUs (AMD EPYC 9755).", "r²SCAN relaxation of the perfect supercell, and band edges in the primitive cell, in our DFT code (144 atoms): 10 s on 32 vCPUs (AMD EPYC)."]}